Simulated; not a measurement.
{"conductor": "Ru (hcp)", "grain_boundary": "asymmetric 33° boundary (-1 -4 5 14)/(-1 -5 6 13)", "series": ["Asymmetric high-angle grain boundaries in Ru (hcp)"], "method_of_the_energies": "Plane-wave PAW DFT in our DFT code, at 0 K, without vibrations or spin–orbit coupling. The periodic cell has 230 atoms, and two boundaries about 15 Å apart, which an inversion makes alike. r²SCAN relaxed its atoms (to 0.015 eV/Å, on a coarser mesh, and without the program's test for saddles) and its third vector. The energies are single points on a mesh of 20 k-points in the whole zone, in a single layer along the normal, with a Gaussian smearing of 0.15 eV extrapolated to none, and with the search for lower electronic states on. Those in PBEsol and RPBE are on r²SCAN's structures, scaled evenly to each method's own bulk volume. The plane waves fade out smoothly around 450 eV in r²SCAN, 450 eV in PBEsol and 450 eV in RPBE. The boundary's energy is the excess over the perfect crystal, strained as each grain is, on the same k-points in the plane, so that much of their error cancels.", "method_of_the_resistance": "Landauer transmission at zero bias between two semi-infinite perfect crystals, from plane-wave PAW DFT in our DFT code, in r²SCAN, PBEsol and LAK (the meta-GGA of Lebeda, Aschebrock and Kümmel), all on one structure. The junction's potential comes from a slab of 345 atoms, with about 15 Å or more of each crystal, k-points that span 38 Å or more, a Gaussian smearing of 0.1 eV and no search for lower electronic states. Each crystal's potential comes from a bulk run of its own. The plane waves fade out smoothly around 450 eV in r²SCAN, 360 eV in PBEsol and 570 eV in LAK. The conductance per area, G, is averaged over the electrons' energies at 300 K, with the atoms at rest, and is summed over 50 inequivalent k-points in r²SCAN, on a fixed mesh of 12×8. With G₁ and G₂ the perfect crystals' ballistic conductances, the specific resistance is 1/G − (1/G₁ + 1/G₂)/2, a formula that takes the arriving electrons' directions to be randomised. 1 fΩ m² is 10⁻¹⁵ Ω m². The junction is one boundary of the periodic cell, cut midway to the next on each side, and not relaxed again. The program's second, refined self-consistent run was left out.", "structure_found_by": "Learned potentials only proposed the structures. 2 independent searches, and one more from their best, made 1,575 trials on the learned NEP89 and PET-MAD-XS, many with annealing, that varied the grains' slide and the boundary's number of atoms. The learned PET-MAD ranked the best. r²SCAN relaxed 5 candidates, and this is the lowest that ended soundly, as the relaxation's mesh ranked them. No larger repeat was tried, and the search kept the boundary to a layer about 10 Å thick.", "tests": "These tests began from our usual meshes, which have a single layer of k-points along the normal. We tested one randomly drawn high-angle boundary in each of nine conductors, in r²SCAN. Grains about 1.7 times as thick changed the energy by at most 3%. Outside MoSi2, they changed the resistance by 4% in Cu and by under 2% in the rest. In six, 18 Å of each crystal in place of 11, and a finer sum over k-points, each changed the resistance by under 1%. MoSi2's changed by 7% with a longer slab and by 2% with a finer sum. Searches twice as long, from other seeds, changed the energy by at most 1.9% for eight boundaries in elemental metals and eight in compounds, but two of their resistances by 5 and 9%. For one boundary each in CoAl, RhAl, IrAl, NiSi and NiSi2, 22 Å of each crystal in place of 15 changed the resistance by at most 0.4%, though a crystal's potential had strayed by up to 0.5 eV. On 15 ordered grain boundaries in 11 conductors, 25 Å of each crystal in the slab changed the resistance by at most 0.5%. As a second code, SIESTA with TBtrans repeated 21 of our smaller general boundaries and faults in PBEsol, on the same structures and by the same formula. Of those, 9 had guests, and all were drawn at random. Our DFT code's whole resistance differed from SIESTA's by a median 0.9%, and by at most 19%.", "lab_check": "This method missed its lab check. As a share of what measured polycrystals show for each boundary crossed, which is itself uncertain by up to twofold, the median resistance of three to five clean general boundaries was about 110% in Al, 30% in Cu and 30% in Ni. Against less certain measurements it was about 110% in Ag, 50% in Au and 90% in Mo. In Zn the search gave too few boundaries to compare. Earlier studies by this method missed too, as real boundaries in bulk metals resisted more than the calculated ones. These energies haven't been compared with measurements.", "geometry": {"chosen": "At random, from the boundaries with unlike planes on the two sides that fit a small periodic cell, are turned by over 15° and lie over 10° from a symmetric one. It stands for a general boundary, but isn't a draw from a real film's.", "lower grain": {"plane": "(-1 -4 5 14)", "along_x": "[-1 -4 5 -3]"}, "upper grain": {"plane": "(-1 -5 6 13)", "along_x": "[-4 -1 5 -3]"}, "disorientation_deg": 33, "that_smallest_equivalent_rotation's_axis_from_the_boundary's_normal_deg": 13, "largest_strain_of_either_grain_in_the_plane_percent": 0.57, "r²SCAN_lattice_constants_A": [2.704, 2.704, 4.262]}, "energy_J_m2": {"r²SCAN": 2.23, "PBEsol": 2.39, "RPBE": 2.04}, "resistance": {"r²SCAN": {"specific_resistance_fOhm_m2": 0.683, "conductance_per_fOhm_m2": 0.7986, "perfect_crystal's_ballistic_conductance_per_fOhm_m2": {"lower grain": 1.75, "upper grain": 1.76}, "percent_of_channels_reflected": {"lower grain": 54.4, "upper grain": 54.7}, "percent_that_must_reflect_for_want_of_a_channel_at_the_same_wavevector_of_this_cell": {"lower grain": 3.0, "upper grain": 4.0}, "change_in_the_resistance_on_every_other_k_point_percent": -0.6}, "PBEsol": {"specific_resistance_fOhm_m2": 0.684, "conductance_per_fOhm_m2": 0.7963, "perfect_crystal's_ballistic_conductance_per_fOhm_m2": {"lower grain": 1.74, "upper grain": 1.75}, "percent_of_channels_reflected": {"lower grain": 54.3, "upper grain": 54.6}, "percent_that_must_reflect_for_want_of_a_channel_at_the_same_wavevector_of_this_cell": {"lower grain": 3.0, "upper grain": 3.0}, "change_in_the_resistance_on_every_other_k_point_percent": -0.9}, "LAK": {"specific_resistance_fOhm_m2": 0.689, "conductance_per_fOhm_m2": 0.7961, "perfect_crystal's_ballistic_conductance_per_fOhm_m2": {"lower grain": 1.76, "upper grain": 1.77}, "percent_of_channels_reflected": {"lower grain": 54.7, "upper grain": 55.1}, "percent_that_must_reflect_for_want_of_a_channel_at_the_same_wavevector_of_this_cell": {"lower grain": 3.0, "upper grain": 4.0}, "change_in_the_resistance_on_every_other_k_point_percent": -0.7}}, "its_range_across_methods_as_percent_of_their_mean": 0.9, "resistivity_that_one_such_boundary_across_a_line_every_10_nm_would_add_uOhm_cm": {"r²SCAN": 6.83, "PBEsol": 6.84, "LAK": 6.89}, "resistance_over_that_of_a_wall_that_scatters_every_electron_at_random": {"r²SCAN": 1.2, "PBEsol": 1.2, "LAK": 1.2}, "copper_by_the_same_methods": {"of": "the mean of six asymmetric high-angle grain boundaries", "specific_resistance_fOhm_m2": {"r²SCAN": 0.185, "PBEsol": 0.184, "LAK": 0.19}, "this_one's_over_that": {"r²SCAN": 3.7, "PBEsol": 3.7, "LAK": 3.6}}, "another_form_of_this_boundary": {"about": "In r²SCAN, the next form, as the relaxation's mesh ranked them.", "energy_J_m2": 2.26, "specific_resistance_fOhm_m2": 0.709}, "the_boundary": {"about": "In r²SCAN, against the perfect crystal with as many atoms. An atom is disturbed if its dozen or so nearest neighbours lie, as a root mean square, over 0.26 Å from their places on either side.", "repeat's_area_A2": 103.8, "excess_volume_A3_per_A2": 0.33, "disturbed_atoms_per_nm2": 37.6, "thickness_of_their_layer_A": 6.8, "change_in_pairs_within_3.24_A_per_nm2": {"Ru–Ru": -19.8}, "shortest_distances_A": {"Ru–Ru": {"here": 2.29, "in_the_bulk": 2.64}}, "roomiest_hole's_distance_to_its_atoms_A": {"here": 2.21, "in_the_bulk": 1.89}}, "structure": {"repeat_in_the_plane_A": [[8.3278, 0.0, 0.0], [-0.0068, 12.4628, 0.0]], "lower_crystal": {"fills_the_heights_below_A": 0.0, "vectors_A": [[-8.3278, 0.0, 0.0], [0.0068, -12.4628, 0.0], [0.4404, -2.6706, 0.2611]], "atoms_A": [["Ru", 2.513, 5.045, -2.219], ["Ru", 1.858, 6.528, -0.131]]}, "atoms_between_A": [["Ru", 6.463, 5.931, 0.128], ["Ru", 2.297, 3.855, 0.134], ["Ru", 2.74, 1.186, 0.386], ["Ru", 6.905, 3.262, 0.39], ["Ru", 3.177, 10.979, 0.644], ["Ru", 7.347, 0.595, 0.659], ["Ru", 7.782, 10.39, 0.907], ["Ru", 3.608, 8.305, 0.911], ["Ru", 4.053, 5.638, 1.174], ["Ru", 8.218, 7.722, 1.176], ["Ru", 0.332, 5.04, 1.426], ["Ru", 4.486, 2.967, 1.44], ["Ru", 0.772, 2.369, 1.701], ["Ru", 4.941, 0.297, 1.705], ["Ru", 1.212, 12.165, 1.947], ["Ru", 5.377, 10.087, 1.955], ["Ru", 5.797, 7.417, 2.207], ["Ru", 1.651, 9.498, 2.218], ["Ru", 6.238, 4.742, 2.478], ["Ru", 2.082, 6.825, 2.499], ["Ru", 2.511, 4.16, 2.748], ["Ru", 6.685, 2.073, 2.756], ["Ru", 2.968, 1.48, 2.998], ["Ru", 7.126, 11.876, 3.008], ["Ru", 7.57, 9.214, 3.258], ["Ru", 3.422, 11.264, 3.259], ["Ru", 7.984, 6.526, 3.498], ["Ru", 3.84, 8.619, 3.509], ["Ru", 0.102, 3.859, 3.779], ["Ru", 4.27, 5.935, 3.802], ["Ru", 0.552, 1.183, 4.037], ["Ru", 4.723, 3.244, 4.044], ["Ru", 1.023, 10.976, 4.309], ["Ru", 5.15, 0.604, 4.38], ["Ru", 5.595, 10.415, 4.555], ["Ru", 1.449, 8.307, 4.584], ["Ru", 6.023, 7.742, 4.791], ["Ru", 1.888, 5.645, 4.86], ["Ru", 6.457, 5.033, 5.075], ["Ru", 2.32, 2.989, 5.081], ["Ru", 2.753, 0.259, 5.331], ["Ru", 6.893, 2.398, 5.383], ["Ru", 7.371, 12.116, 5.6], ["Ru", 3.217, 10.056, 5.681], ["Ru", 7.828, 9.512, 5.857], ["Ru", 3.676, 7.417, 5.884], ["Ru", 8.207, 6.841, 6.025], ["Ru", 4.098, 4.744, 6.145], ["Ru", 0.267, 4.173, 6.35], ["Ru", 4.516, 2.165, 6.476], ["Ru", 0.85, 1.489, 6.584], ["Ru", 5.001, 11.859, 6.754], ["Ru", 5.458, 9.231, 6.878], ["Ru", 1.269, 11.183, 6.928], ["Ru", 5.794, 6.536, 7.044], ["Ru", 1.738, 8.593, 7.292], ["Ru", 6.257, 3.904, 7.537], ["Ru", 2.176, 3.433, 7.604], ["Ru", 6.917, 1.123, 7.612], ["Ru", 2.978, 0.661, 7.867], ["Ru", 7.148, 10.88, 7.972], ["Ru", 0.969, 6.028, 8.056], ["Ru", 7.659, 8.278, 8.097], ["Ru", 3.283, 6.123, 8.131], ["Ru", 3.397, 10.309, 8.423], ["Ru", 0.551, 0.184, 8.82], ["Ru", 4.901, 8.087, 9.011], ["Ru", 4.003, 3.72, 9.075], ["Ru", 5.386, 1.629, 9.242], ["Ru", 6.754, 6.035, 9.267], ["Ru", 0.164, 4.069, 9.418], ["Ru", 0.834, 10.089, 9.513], ["Ru", 1.954, 2.09, 9.802], ["Ru", 2.489, 8.033, 9.88], ["Ru", 3.683, 12.388, 10.093], ["Ru", 5.422, 10.439, 10.152], ["Ru", 4.343, 5.938, 10.354], ["Ru", 7.11, 8.432, 10.504], ["Ru", 6.127, 3.858, 10.508], ["Ru", 0.554, 6.338, 10.655], ["Ru", 7.81, 1.833, 10.724], ["Ru", 2.322, 4.382, 11.003], ["Ru", 1.282, 12.342, 11.122], ["Ru", 2.993, 10.253, 11.224], ["Ru", 4.063, 2.366, 11.338], ["Ru", 5.837, 0.304, 11.483], ["Ru", 4.751, 8.316, 11.557], ["Ru", 7.589, 10.761, 11.695], ["Ru", 6.534, 6.257, 11.827], ["Ru", 1.021, 8.722, 11.934], ["Ru", 8.275, 4.204, 12.032], ["Ru", 2.784, 6.708, 12.271], ["Ru", 1.7, 2.219, 12.369], ["Ru", 4.583, 4.65, 12.576], ["Ru", 3.458, 0.166, 12.633], ["Ru", 5.205, 10.618, 12.798], ["Ru", 6.312, 2.618, 12.809], ["Ru", 8.061, 0.625, 13.048], ["Ru", 6.967, 8.588, 13.109], ["Ru", 1.491, 11.006, 13.311], ["Ru", 0.39, 6.551, 13.354], ["Ru", 3.219, 9.016, 13.555], ["Ru", 2.149, 4.541, 13.615], ["Ru", 4.992, 6.997, 13.83], ["Ru", 3.895, 2.473, 13.923], ["Ru", 6.76, 4.951, 14.092], ["Ru", 5.647, 0.457, 14.153], ["Ru", 7.403, 10.91, 14.358], ["Ru", 0.165, 2.931, 14.368], ["Ru", 1.905, 0.896, 14.634], ["Ru", 0.82, 8.852, 14.641], ["Ru", 3.683, 11.329, 14.87], ["Ru", 2.581, 6.844, 14.91], ["Ru", 5.428, 9.313, 15.109], ["Ru", 4.339, 4.821, 15.196]], "upper_crystal": {"fills_the_heights_above_A": 15.282, "vectors_A": [[8.3278, 0.0, 0.0], [-0.0068, 12.4628, 0.0], [1.755, -2.0283, 0.2591]], "atoms_A": [["Ru", 8.713, 6.547, 13.361], ["Ru", 7.183, 7.277, 15.39]]}}, "run_times": ["r²SCAN relaxation of the bulk, in our DFT code (2 atoms): 11 s on 16 vCPUs (AMD EPYC).", "r²SCAN relaxation of the two strained crystals, in our DFT code (2 atoms): 21 s on one H200.", "search for the boundary's low forms, on the learned potentials NEP89, PET-MAD-XS and PET-MAD, 3 runs: 1,959 to 2,041 s each on 32 vCPUs (AMD EPYC).", "r²SCAN relaxation of a form of the boundary, in our DFT code, 5 runs (230 to 236 atoms): 17 to 21 s each on one H100.", "r²SCAN single points of the grains' perfect crystals, in our DFT code (2 atoms): 7 s on one H100.", "r²SCAN single point of the bicrystal, in our DFT code (230 atoms): 78 s on one H100.", "r²SCAN single points of the grains' perfect crystals, in our DFT code (2 atoms): 46 s on 16 vCPUs (AMD EPYC).", "PBEsol relaxation of the bulk, in our DFT code (2 atoms): 8 s on 16 vCPUs (AMD EPYC).", "PBEsol single point of the bicrystal, in our DFT code (230 atoms): 706 s on 32 vCPUs (AMD EPYC).", "PBEsol single points of the grains' perfect crystals, in our DFT code (2 atoms): 25 s on 16 vCPUs (AMD EPYC).", "RPBE relaxation of the bulk, in our DFT code (2 atoms): 9 s on 16 vCPUs (AMD EPYC).", "RPBE single point of the bicrystal, in our DFT code (230 atoms): 2,836 s on 32 vCPUs (Intel Xeon).", "RPBE single points of the grains' perfect crystals, in our DFT code (2 atoms): 21 s on 16 vCPUs (AMD EPYC 9R45).", "r²SCAN transmission in our DFT code, 2 runs (345 to 346 atoms): 293 to 297 s each on one H100.", "PBEsol transmission in our DFT code (345 atoms): 254 s on one H100.", "LAK transmission in our DFT code (345 atoms): 389 s on one H100.", "r²SCAN single point of the bicrystal, in our DFT code (232 atoms): 1,311 s on 32 vCPUs (AMD EPYC)."]}